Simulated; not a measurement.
{"film": "amorphous In–Zn oxide (In:Zn = 1:5)", "defect": "an oxygen vacancy", "method": "Plane-wave PAW DFT in VASP 6.6.1, with the potentials In_d, Ga_d_GW, Zn, O and H, at 450 eV, in a periodic amorphous cell of about 72 metal atoms, made self-consistent at the one k-point (¼, ¼, ¼). Each run begins with a rough one in PBEsol, which in a charged cell gives a BRMIX warning, as it starts from neutral atoms. Every run is a single point at a structure that r²SCAN relaxed in our DFT code, in a cell that a learned potential had quenched. A defect's structure is a minimum from a search about one site. It needn't be the lowest there, nor its charge the stable one. The cell has one defect for about 100 O, and a uniform background cancels any charge. Its O are matched to the perfect film's by the least movement, which also names any vacant site, and a distance from the defect is from the nearest of that site and its H. The O K edge is the absorption of X-rays by one O's 1s electron, in the dipole approximation, as the mean of three polarisations. The cell is made self-consistent, without spin, with a whole 1s electron or half of one taken from that O and from the cell, in the meta-GGA r²SCAN or LAK. With that density held, the empty levels are found at four special k-points. A line's energy is its level, plus the cost in total energy of the whole hole in the same functional, plus one constant for each method, which puts crystalline ZnO's highest peak at 537.6 eV, the median of seven published spectra, which span 1.1 eV. Lines are Gaussians, 1 eV wide at half height, and there are no vibrations or excitations of a second electron. Everything is for 528 to 548 eV. The edge is where the cross-section first reaches 0.25 Mb, the mean energy is weighted by it, and a peak is a maximum that stands out by 3% of the highest. An initial-state shift is the depth of r²SCAN's 1s level with no hole, less the mean in the perfect cell. For that, the levels of the half of the atoms that lie furthest from the defect are aligned with the perfect cell's. The O is the hydroxyl's, or at a vacancy the one within 4 Å whose level the vacancy changes most, up or down. It's compared with the O at the same site of the perfect film. A film's spectrum would be the mean over all its O. The initial-state shifts aren't corrected for the charged defect's periodic images or background. In, Ga and Zn count as bonded to O within 2.65, 2.35 and 2.5 Å, and to H within 2.45, 2.2 and 2.25, and H to O within 1.3.", "film's_making": "The film is modelled by 6 cubic, periodic and stoichiometric cells of 150 atoms, with no surface and no hydrogen of their own. A learned potential cooled each from a melt, at 30 K/ps from 1,900 to 700 K, at no pressure. Most compositions were cooled more slowly, but those like this one then tend to crystallise. 2 more of this film's cells were dropped for beginning to crystallise. r²SCAN relaxed the cells to zero pressure, though a cube keeps a shear stress of about 1 GPa, and aged them: it put a vacancy (neutral, and +2) or a proton at each O, or a hydride beside each metal atom, relaxed, undid that and relaxed again, and kept any form that was over 0.04 eV lower with no O–O or metal–metal bond. A wider search can still find lower ones. A sputtered or ALD film isn't made so, and its structure may differ.", "known_errors": "At three sites in r²SCAN with a whole hole, a 3×3×3 mesh in place of the four k-points changed the cross-section by 1% on average, and moved the edge and peaks by at most 0.1 eV, though a faint peak can come or go. No larger cell was tried, and no second code has repeated a spectrum.", "lab_check": "Six measured peaks of crystalline β-Ga₂O₃, In₂O₃ and Mg(OH)₂ were compared with our nearest ones. On the scale that we had fixed beforehand, from the highest peaks of ZnO and MgO, r²SCAN's with a whole hole were 1.0 eV off on average, or 30% of the peaks' spacing, which misses our bar of 15%. That matched different peaks of MgO, so after seeing the spectra we set the scale here on ZnO alone. On it the miss is 0.5 eV (15%) with a whole hole in either functional, which is no fresh test. Half a hole does as well on the oxides, but gives no separate first peak in the hydroxide. The heights weren't checked, and we found no measured spectrum of a film like these or of a defect.", "series": "O K edges: oxygen vacancies in amorphous In–Zn oxide (In:Zn = 1:5)", "cell": {"name": "cell 5, site 147", "atoms_with_no_defect": "In12 Zn60 O78", "side_Å": 12.18, "film's_density_g/cm³": 5.92}, "charge": "+2", "metals_about_the_vacant_site_in_the_perfect_film": "In2Zn2", "atoms_within_4_Å_of_the_defect_or_described_below,_by_their_numbers_in_this_cell,_xyz_in_Å": "the vacant site: 0.00 0.00 0.00; O 85: 1.29 1.53 0.35; O 120: 0.49 -1.00 2.07; In 3: 1.88 -1.40 0.61; In 11: -1.55 -0.82 1.76; Zn 57: -0.68 0.33 -2.53; Zn 70: -0.33 2.61 -0.20; O 112: -0.58 2.19 -2.03; O 91: -1.89 -2.43 0.35; O 141: 1.15 -2.78 -0.80; O 86: 0.97 -0.51 -2.94; O 105: -2.86 0.63 1.14; O 77: -2.54 0.04 -2.00; O 123: 3.26 -0.63 -0.68; Zn 38: 1.00 2.56 2.00; In 0: 3.04 1.58 -0.76; Zn 43: -2.67 -1.81 -1.46; O 146: -0.95 3.01 1.70; Zn 39: -3.43 1.12 -0.63; Zn 65: 0.60 0.08 3.72; Zn 24: 0.65 -2.45 -2.85; In 1: -0.53 -3.87 -0.38; O 143: -1.39 0.42 3.69", "O": "atom 120", "is": "the most changed O within 4 Å", "neighbours_(and_how_many_O_each_metal_has)": "Zn at 1.98 Å (4 O), In at 2.05 Å (4 O), In at 2.07 Å (5 O)", "from_the_defect_Å": 2.35, "in_the_perfect_film": "Zn at 1.96 Å (4 O), In at 2.13 Å (5 O), In at 2.20 Å (6 O), Zn at 2.23 Å (5 O)", "moved_from_there_Å": 0.43, "initial-state_shift_in_r²SCAN_eV": 0.46, "of_which_the_change_from_the_perfect_film_eV": 0.38, "absorption_in_the_perfect_film": {"cross-section_in_Mb_at_every_0.5_eV_from_528_eV": {"r²SCAN, whole hole": "0.00 0.00 0.00 0.00 0.01 0.05 0.14 0.36 0.75 0.95 0.92 0.87 0.80 0.68 0.63 0.63 0.60 0.53 0.49 0.52 0.56 0.57 0.59 0.59 0.65 0.73 0.67 0.62 0.56 0.48 0.41 0.38 0.35 0.31 0.28 0.27 0.28 0.33 0.36 0.38 0.35", "r²SCAN, half a hole": "0.00 0.00 0.00 0.01 0.03 0.09 0.22 0.45 0.76 1.01 1.06 0.96 0.81 0.73 0.77 0.82 0.74 0.63 0.60 0.63 0.65 0.68 0.63 0.67 0.84 0.87 0.85 0.80 0.69 0.58 0.52 0.47 0.40 0.35 0.32 0.32 0.36 0.40 0.43 0.40 0.35", "LAK, whole hole": "0.00 0.00 0.00 0.00 0.01 0.06 0.16 0.41 0.79 0.93 0.87 0.85 0.78 0.67 0.61 0.61 0.57 0.51 0.47 0.50 0.54 0.54 0.57 0.58 0.64 0.71 0.64 0.59 0.55 0.47 0.40 0.37 0.34 0.30 0.27 0.26 0.28 0.32 0.36 0.38 0.35"}, "peaks_in_eV_(and_Mb)": {"r²SCAN, whole hole": "532.6 (0.96), 540.5 (0.73), 547.4 (0.38)", "r²SCAN, half a hole": "532.8 (1.06), 535.5 (0.82), 538.4 (0.68), 540.3 (0.88), 547.0 (0.43)", "LAK, whole hole": "532.4 (0.93), 540.5 (0.71), 547.4 (0.38)"}, "edge_eV": {"r²SCAN, whole hole": 531.31, "r²SCAN, half a hole": 531.09, "LAK, whole hole": 531.24}, "mean_energy_eV": {"r²SCAN, whole hole": 538.31, "r²SCAN, half a hole": 538.38, "LAK, whole hole": 538.27}}, "absorption_with_the_defect": {"cross-section_in_Mb_at_every_0.5_eV_from_528_eV": {"r²SCAN, whole hole": "0.00 0.00 0.00 0.00 0.01 0.06 0.16 0.37 0.81 1.09 0.97 0.80 0.75 0.71 0.64 0.61 0.63 0.61 0.55 0.51 0.50 0.45 0.40 0.43 0.49 0.53 0.57 0.56 0.49 0.43 0.41 0.41 0.40 0.37 0.35 0.35 0.34 0.33 0.32 0.33 0.37", "r²SCAN, half a hole": "0.00 0.00 0.00 0.00 0.03 0.09 0.21 0.44 0.80 1.06 1.06 0.99 0.92 0.80 0.75 0.78 0.80 0.74 0.66 0.63 0.60 0.51 0.50 0.54 0.59 0.66 0.69 0.65 0.56 0.52 0.51 0.49 0.45 0.42 0.41 0.39 0.38 0.36 0.36 0.39 0.41", "LAK, whole hole": "0.00 0.00 0.00 0.00 0.02 0.08 0.18 0.42 0.87 1.09 0.92 0.74 0.72 0.69 0.63 0.59 0.60 0.59 0.53 0.49 0.48 0.43 0.38 0.41 0.47 0.51 0.55 0.54 0.48 0.42 0.40 0.40 0.39 0.36 0.35 0.33 0.32 0.32 0.31 0.33 0.37"}, "peaks_in_eV_(and_Mb)": {"r²SCAN, whole hole": "532.5 (1.10), 541.1 (0.57)", "r²SCAN, half a hole": "532.7 (1.09), 535.8 (0.80), 541.0 (0.69)", "LAK, whole hole": "532.4 (1.09), 541.1 (0.55)"}, "edge_eV": {"r²SCAN, whole hole": 531.29, "r²SCAN, half a hole": 531.11, "LAK, whole hole": 531.22}, "mean_energy_eV": {"r²SCAN, whole hole": 538.21, "r²SCAN, half a hole": 538.24, "LAK, whole hole": 538.13}}, "change_from_the_perfect_film_eV": {"edge": {"r²SCAN, whole hole": -0.02, "r²SCAN, half a hole": 0.02, "LAK, whole hole": -0.02}, "mean energy": {"r²SCAN, whole hole": -0.1, "r²SCAN, half a hole": -0.14, "LAK, whole hole": -0.15}}, "run_times": ["r²SCAN ground state, with core levels and field gradients, in VASP, 2 runs (149 to 150 atoms): 380 to 396 s each on 16 vCPUs (AMD EPYC, Intel Xeon).", "r²SCAN single point with a core hole, and its absorption at that density, in VASP, 2 runs (149 to 150 atoms): 1,503 to 1,542 s each on 16 vCPUs (AMD EPYC).", "r²SCAN single point with half a core hole, and its absorption at that density, in VASP, 2 runs (149 to 150 atoms): 1,242 to 1,812 s each on 16 vCPUs (AMD EPYC, Intel Xeon).", "LAK single point with a core hole, and its absorption at that density, in VASP, 2 runs (149 to 150 atoms): 1,418 to 2,174 s each on 16 vCPUs (AMD EPYC).", "LAK ground state, with core levels and field gradients, in VASP, 2 runs (149 to 150 atoms): 348 to 424 s each on 16 vCPUs (Intel Xeon)."]}